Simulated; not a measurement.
{"formula": "Sr2CaMoO6", "space_group": "P2_1/c", "property": "effective masses", "method": {"name": "r²SCAN without spin–orbit coupling or phonons, as the bare bands' conductivity masses, averaged over each edge's carriers at 300 K", "program": "The DFT code and BoltzTraP2 26.3.1"}, "notes": ["A carrier's mass is the harmonic mean over directions.", "The distance to the next band is the least at one k-point, among the states within 0.1 eV of the edge.", "Coordinates of k are in the reciprocal axes of the conventional cell.", "The remaining notes are on the crystal's structure and ground state.", "The gap in r²SCAN is typically 20 to 30% too narrow, by our tests."], "caution": "Some of these results are doubtful; see the notes after them.", "values": {"electron_mass_mₑ": 1.2, "electron_masses_by_direction_mₑ": {"along b": 1.0, "at 10° from a": 1.2, "at 10° from the normal to the ab plane": 1.6}, "electron_density_of_states_mass_mₑ": 1.7, "effective_density_of_conduction_states_at_300_K_per_cm3": 5.4e+19, "conduction_bottom_at": "Γ", "distance_to_the_next_conduction_band_eV": 0.0, "hole_mass_mₑ": 11, "hole_masses_by_direction_mₑ": {"at 3° from a": 8.5, "along b": 12, "at 3° from the normal to the ab plane": 16}, "hole_density_of_states_mass_mₑ": 19, "effective_density_of_valence_states_at_300_K_per_cm3": 2.1e+21, "valence_top_at": "near k = (0.02, 0.35, −0.24)", "distance_to_the_next_valence_band_eV": 0.0}, "structure": {"cell": {"a": 5.749, "b": 5.87, "c": 9.979, "beta": 124.97}, "sites": [["Sr", "4e", 0.2582, 0.044, 0.7486], ["Ca", "2a", 0, 0, 0], ["Mo", "2d", 0.5, 0, 0.5], ["O", "4e", 0.1911, 0.0268, 0.2733], ["O", "4e", 0.2713, 0.6868, 0.04], ["O", "4e", 0.3645, 0.232, 0.0474]], "relaxed_in": "r²SCAN", "starting_structure": "a measured one from the Crystallography Open Database"}, "ground_state": {"method": "r²SCAN", "program": "dft", "energy_above_hull_meV_per_atom": 0, "magnetic_order": "none"}, "notes_on_the_results": {"on_the_method": {"known_error": "We have no test on bands as narrow as its holes', whose masses depend strongly on the functional, and whose real carriers often hop as small polarons, while in our tests the electrons' masses of 12 semiconductors were 8% off HSE06's."}}, "run_times": {"this_property": ["r²SCAN single point with band energies, 5 runs (20 atoms, 36 k-points): from 8 s (bands at 63 k-points) to 48 s (bands at 320 k-points) on 16 vCPUs, summing to 2.6 min.", "r²SCAN single point with band energies (20 atoms, 36 k-points, bands at 1 k-point): 12 s on 4 vCPUs (Intel Xeon).", "BoltzTraP2, band interpolation and Boltzmann transport (20 atoms, 14 bands, 582 irreducible k-points): 9 s on 4 vCPUs (Intel Xeon).", "Together these used 43 vCPU-minutes."]}}